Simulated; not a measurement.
{"formula": "Li2CuP2O7", "space_group": "C2/c", "property": "magnetic ground state among collinear orders", "method": {"name": "r²SCAN+U (U = 3 eV on Cu)", "program": "dft", "known_error": "It can choose the wrong order, or give one to a crystal that really has none, and on three antiferromagnets of divalent Cu in our tests, r²SCAN with a U made the strongest coupling 1.3 to 1.9 times the measured one. Its competing phases and elements may have used one too. Put on one zero, their energies agreed within 0.13 meV per atom in nine of ten, but about one magnetic run in fifty ended in another state."}, "notes": ["The moments are spins alone, and a site's is that within a sphere whose radius is about 0.4 of its atom's shortest bond.", "A label such as O2 counts that element's sites, in the structure's order.", "In our tests on ten oxides and oxychlorides of divalent Cu, the gap in r²SCAN with a U missed measured ones by 0.4 eV on average, and was from 1.0 too narrow to 0.4 too wide."], "caution": "Some of these results are doubtful; see the notes after them.", "values": {"magnetic_order": "antiferromagnetic", "kind_of_order_is_decided_in_this_method": true, "net_moment_μB_per_formula_unit": 0.0, "site_moments_μB": {"Cu": [0.74, -0.74], "O2": [0.05, -0.05], "O3": [0.05, -0.05]}, "list_of_orders": [{"order": "spins opposed in all of the Cu–Cu pairs at 4.32 Å, all at 4.88 Å and half at 7.46 Å", "energy_meV_per_magnetic_atom": -2.1}, {"order": "spins opposed in all of the Cu–Cu pairs at 4.32 Å, none at 4.88 Å and none at 7.46 Å", "energy_meV_per_magnetic_atom": -2.1}, {"order": "the ground state's order (spins opposed in all of the Cu–Cu pairs at 4.32 Å, none at 4.88 Å and all at 7.46 Å)", "energy_meV_per_magnetic_atom": -2.0}, {"order": "spins opposed in half of the Cu–Cu pairs at 4.32 Å, all at 4.88 Å and half at 7.46 Å", "energy_meV_per_magnetic_atom": -1.1}, {"order": "parallel spins", "energy_meV_per_magnetic_atom": 0}]}, "structure": {"cell": {"a": 15.31, "b": 4.875, "c": 8.63, "beta": 114.61}, "sites": [["Li", "8f", 0.1887, 0.141, 0.0511], ["Cu", "4a", 0, 0, 0], ["P", "8f", 0.1013, 0.3676, 0.3135], ["O", "4e", 0, 0.532, 0.25], ["O", "8f", 0.0989, 0.1542, 0.4416], ["O", "8f", 0.1021, 0.2292, 0.1548], ["O", "8f", 0.1793, 0.424, 0.8876]], "relaxed_in": "r²SCAN+U (U = 3 eV on Cu)", "starting_structure": "a calculated one from the Materials Project"}, "ground_state": {"method": "r²SCAN+U", "program": "dft", "energy_above_hull_meV_per_atom": 0}, "notes_on_the_results": {"notes": ["By their coarse meshes of k-points, the list's energies can be several meV off.", "Learned potentials relaxed some other structures of this formula and put them higher, and DFT didn't calculate them, so one may still be lower.", "Spins are opposed in all of the Cu–Cu pairs at 4.32 Å and in none at 4.88 Å. The spins form alternating (001) layers, 3.9 Å apart.", "This is the lowest state found from nine collinear starts. The list's distances and energies, per Cu, are from rougher runs with fewer k-points, on the structure relaxed from parallel spins. With the full k-points, and relaxed only where that promised a gain, this state lies 2.0 meV per Cu below parallel spins. Relaxing this order promised next to no gain, so its structure is the one to which the parallel start relaxed. The list leaves out further states, from −1.0 up.", "The electrons with a U may settle in several states, and this is the lowest that a search found in this cell."]}}